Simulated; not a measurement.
{"formula": "Rb2PdI3F", "space_group": "Amm2", "property": "band gap", "method": {"name": "HSE06, without phonons or spin–orbit coupling, but for the values that name the coupling", "program": "dft", "known_error": "We have no test on such crystals, and in our tests on nine compounds of Pd, Pt or Ir without moments, none an oxide, fluoride or chloride, HSE06 missed the measured gap by 0.3 eV on average, either way."}, "notes": ["The change that spin–orbit coupling makes to the gap is from HSE06 made self-consistent with it.", "Coordinates of k are in the reciprocal axes of the conventional cell."], "structure": {"cell": {"a": 4.334, "b": 9.41, "c": 11.828}, "sites": [["Rb", "4d", 0, 0.1926, 0], ["Pd", "2b", 0.5, 0, 0.2361], ["I", "2b", 0.5, 0, 0.452], ["I", "4e", 0.5, 0.2198, 0.739], ["F", "2b", 0.5, 0, 0.0583]], "relaxed_in": "r²SCAN+rVV10", "starting_structure": "a calculated one from the Open Quantum Materials Database"}, "values": {"band_gap_eV": 1.54, "gap_type": "indirect", "valence_top_at": "zone-boundary point k = (0.5, 0, 0)", "conduction_bottom_at": "zone-boundary point k = (0, 0, 1)", "least_direct_gap_eV": 1.67, "least_direct_gap_at": "zone-boundary point k = (0, 0, 1)", "band_gap_with_spin_orbit_eV": 1.48, "least_direct_gap_with_spin_orbit_eV": 1.61}, "ground_state": {"method": "r²SCAN+rVV10", "program": "dft", "energy_above_hull_meV_per_atom": 50, "band_gap_eV": 0.82, "band_gap_with_spin_orbit_eV": 0.76, "magnetic_order": "none"}, "run_times": {"this_property": ["HSE06 single point with band energies (7 atoms, 54 k-points, bands at 6 k-points): 26 s on 16 vCPUs (Intel Xeon).", "HSE06 single point (7 atoms, 16 k-points): 14 s on 16 vCPUs (Intel Xeon).", "HSE06+SOC single point (7 atoms, 16 k-points): 86 s on 16 vCPUs (Intel Xeon).", "Together these used 34 vCPU-minutes."]}}